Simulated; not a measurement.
{"formula": "TiSn2O4", "space_group": "P4_2/mbc", "property": "core-level binding energy in X-ray photoemission", "of": {"line": "Sn 3d5/2"}, "method": {"name": "HSE06 without the valence electrons' spin–orbit coupling, with a core electron taken out of one atom in a supercell of 56 atoms, and the valence electrons relaxed (ΔSCF)", "program": "dft", "known_error": "In our tests without moments, this calculation in HSE06 put 15 measured lines of elements past Ti too low by 0.4 to 2.8 eV, so only differences between one element's crystals should be set against measurements."}, "notes": ["The hole leaves the supercell charged. The DFT code adds 0.34 eV for its periodic images, with the electrons' permittivity of 6.4 to 6.7 that it gives in r²SCAN.", "Counted from the valence band's top, an energy tells as much of that top as of the atom's charge, and a spectrum that is counted from the Fermi level would lie higher.", "The energies are the calculation's own, with no measured line to set their scale. In the supercell, the DFT code's search for a lower state of the electrons was off. Satellites, vibrations and surfaces are left out.", "The remaining notes are on the crystal's structure and ground state.", "The gap in r²SCAN is typically 20 to 30% too narrow, by our tests."], "structure": {"cell": {"a": 8.535, "c": 5.922}, "sites": [["Ti", "4d", 0, 0.5, 0.25], ["Sn", "8h", 0.148, 0.1633, 0], ["O", "8g", 0.3366, 0.8366, 0.25], ["O", "8h", 0.0979, 0.6191, 0]], "relaxed_in": "r²SCAN", "starting_structure": "a calculated one from the Materials Project"}, "values": {"binding_energy_from_the_valence_band_top_eV": 482.54, "counted_from": "the valence band's top"}, "ground_state": {"method": "r²SCAN", "program": "dft", "energy_above_hull_meV_per_atom": 23, "magnetic_order": "none"}, "notes_on_the_results": {"notes": ["The same calculation in plain r²SCAN gives 485.24 eV. Part of that difference is the core's own, and alike in all of the element's crystals."]}, "run_times": {"this_property": ["HSE06 single point (28 atoms, 16 k-points): 36 s on 16 vCPUs (AMD EPYC).", "r²SCAN DFPT permittivity and Born charges with their ground state (28 atoms, 54 k-points, 54-point k-mesh for the density and further k-points of its own for the field's response): 76 s on 16 vCPUs (AMD EPYC).", "pydefect, image-charge correction: 2 s on 4 vCPUs (AMD EPYC).", "HSE06 ΔSCF core-level binding energy from a ground state and a spin-polarised core-hole run (56 atoms, 2×2×2 k-mesh): 13 min on 32 vCPUs (AMD EPYC).", "r²SCAN single point (28 atoms, 16 k-points): 12 s on 4 vCPUs (AMD EPYC).", "r²SCAN ΔSCF core-level binding energy from a ground state and a spin-polarised core-hole run (56 atoms, 2×2×2 k-mesh): 54 s on 16 vCPUs (AMD EPYC).", "Together these used 7.8 vCPU-hours."]}}